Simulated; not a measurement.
{"formula": "LiLaSe2", "space_group": "R-3m", "property": "orbital make-up of the electronic states", "method": {"name": "r²SCAN+rVV10, with Löwdin's projections of the states", "program": "our DFT code", "known_error": "In our tests on 61 crystals, our DFT code and VASP agreed within 0.05 eV on a centre and 1 point on a share nine times in ten, but another choice of orbitals often changes a share by 10 to 60% of itself, and typically moves a centre by 0.1 eV, or by 0.3 for an early metal's d and 0.7 for a metal's p."}, "notes": ["Our DFT code projects the states on free atoms' orbitals, made orthogonal by Löwdin's method, and our own script averages over energy, so counts and shares are approximate.", "A shell's centre is the mean energy of the middle 80% of its filled states, over all its element's atoms, and its marks are the means around their 10% and 90% points. Its count includes its share of the bonds, so a formally empty shell has one too.", "Energies are from the valence-band top, and states are counted down to −12 eV, or −17 for La 5d and Se 4p. A shell may have gaps between its marks, so its centre is a mean and needn't be a level. Weight in a distant band can pull a mark far out, and the centre too.", "The shares of the highest filled and the lowest empty state are means over any states that are degenerate with them. Those within 0.3 eV can differ, since a flatter band nearby can outweigh that state.", "The rest of the states lies in shells that aren't named, such as most elements' outer s, or in no orbital, as between the atoms. Most metals' empty p shells aren't projected on, so their neighbours' counts and shares take in part of that weight.", "The d shell of La is wide enough to take in part of the neighbours' states, so its weight in the filled states can be too high.", "The f shell of La is empty in the free atom, so its count is mixed in from other states, and its weight in the filled states depends much on the projection.", "r²SCAN puts the empty f levels of La too low, so their share of the lowest empty states can be too high.", "These states are calculated without spin–orbit coupling, which would split Se 4p.", "The remaining notes are on the crystal's structure and ground state.", "The gap in r²SCAN+rVV10 is typically 20 to 30% too narrow, by our tests."], "caution": "The crystal's structure or ground state is in some doubt; see the notes after the results.", "structure": {"cell": {"a": 4.285, "c": 19.367}, "sites": [["Li", "3a", 0, 0, 0], ["La", "3b", 0, 0, 0.5], ["Se", "6c", 0, 0, 0.2539]], "relaxed_in": "r²SCAN+rVV10", "starting_structure": "a calculated one, made by putting other elements into a structure from the Materials Project or the Crystallography Open Database and relaxing it with the learned potential PET-OMat"}, "values": {"filled_shells": {"La 5d": {"electrons_per_atom": 1.8, "centre_eV": null, "lower_mark_eV": null, "upper_mark_eV": -0.9}, "La 4f": {"electrons_per_atom": 0.2, "centre_eV": -0.96, "lower_mark_eV": -3.7, "upper_mark_eV": -0.4}, "Se 4p": {"electrons_per_atom": 4.8, "centre_eV": -1.51, "lower_mark_eV": -2.7, "upper_mark_eV": -0.5}}, "shares_within_0.3_eV_of_the_valence_band_top_percent": {"Se 4p": 89, "La 4f": 7, "La 5d": 2, "the rest": 3}, "shares_within_0.3_eV_of_the_conduction_band_bottom_percent": {"La 5d": 80, "Se 4p": 9, "La 4f": 4, "the rest": 7}, "shares_of_the_highest_filled_state_percent": {"Se 4p": 86, "La 4f": 11, "the rest": 3}, "shares_of_the_lowest_empty_state_percent": {"La 5d": 85, "Se 4p": 8, "the rest": 7}}, "ground_state": {"method": "r²SCAN+rVV10", "program": "our DFT code", "energy_above_hull_meV_per_atom": 42, "magnetic_order": "none"}, "notes_on_the_results": {"notes": ["Part of La 5d lies far down, among the s bands, which pull its lower mark down to −10.7 eV, and can pull its centre too, which comes out at −2.65 eV, so neither is given as a value.", "The remaining notes are on the crystal's structure and ground state.", "Learned potentials relaxed some other structures of this formula and put them higher, and DFT didn't calculate them, so one may still be lower."]}, "run_times": {"this_property": ["Our DFT code, r²SCAN+rVV10 single point with density of states (4 atoms, 7×7×7 k-mesh, 15×15×15 k-mesh for the density of states): 11 s on 16 vCPUs (Intel Xeon)."]}}